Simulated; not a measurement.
{"formula": "V3Co2Rh3", "space_group": "Pmmm", "property": "orbital make-up of the electronic states", "method": {"name": "r²SCAN, with Löwdin's projections of the states", "program": "our DFT code", "known_error": "In our tests on 61 crystals, our DFT code and VASP agreed within 0.05 eV on a centre and 1 point on a share nine times in ten, but another choice of orbitals often changes a share by 10 to 60% of itself, and typically moves a centre by 0.1 eV, or by 0.3 for an early metal's d and 0.7 for a metal's p."}, "notes": ["Our DFT code projects the states on free atoms' orbitals, made orthogonal by Löwdin's method, and our own script averages over energy, so counts and shares are approximate.", "A shell's centre is the mean energy of the middle 80% of its filled states, over all its element's atoms, and its marks are the means around their 10% and 90% points. Its count includes its share of the bonds, so a formally empty shell has one too.", "Energies are from the Fermi level, and states are counted down to −12 eV, or −17 for V 3d. A shell may have gaps between its marks, so its centre is a mean and needn't be a level. Weight in a distant band can pull a mark far out, and the centre too.", "Densities of states are of both spins, and are converged to about 5%, except beside narrow peaks and in dips. Those at the Fermi level are averaged over about 0.1 eV, so beside a steep edge they take in its tail.", "The rest of the states lies in shells that aren't named, such as most elements' outer s, or in no orbital, as between the atoms. Most metals' empty p shells aren't projected on, so their neighbours' counts and shares take in part of that weight.", "The remaining notes are on the crystal's structure and ground state.", "r²SCAN puts the magnetic metals Cr, Fe and Co too low in energy beside many of their compounds, so one that has been made can seem unstable, most of all where that element is among its competing phases.", "r²SCAN can give a metal moments that are too large, or that the real one lacks, and can choose the wrong order."], "caution": "The crystal's structure or ground state is in some doubt; see the notes after the results.", "structure": {"cell": {"a": 3.642, "b": 3.779, "c": 7.391}, "sites": [["V", "1a", 0, 0, 0], ["V", "2r", 0, 0.5, 0.2572], ["Co", "2s", 0.5, 0, 0.2519], ["Rh", "1c", 0, 0, 0.5], ["Rh", "1f", 0.5, 0.5, 0], ["Rh", "1h", 0.5, 0.5, 0.5]], "relaxed_in": "r²SCAN", "starting_structure": "a calculated one from the Alexandria database"}, "values": {"filled_shells": {"V 3d": {"electrons_per_atom": 3.9, "centre_eV": -2.2, "lower_mark_eV": -4.7, "upper_mark_eV": -0.4}, "Co 3d": {"electrons_per_atom": 7.8, "centre_eV": -2.16, "lower_mark_eV": -4.3, "upper_mark_eV": -0.7}, "Rh 4d": {"electrons_per_atom": 8.3, "centre_eV": -3.4, "lower_mark_eV": -5.3, "upper_mark_eV": -1.1}}, "states_at_the_fermi_level_per_eV_per_atom": 0.67, "mean_states_per_eV_per_atom_in_ranges_from_the_fermi_level": {"−1.5 to 0 eV": 1.22, "−0.3 to 0 eV": 0.77, "0 to 0.3 eV": 0.82, "0 to 1.5 eV": 1.28}, "shares_at_the_fermi_level_percent": {"V 3d": 45, "Rh 4d": 23, "Co 3d": 22, "the rest": 10}, "states_at_the_fermi_level_per_eV_per_atom_of_its_element": {"V 3d": 0.81, "Co 3d": 0.59, "Rh 4d": 0.41}}, "ground_state": {"method": "r²SCAN", "program": "our DFT code", "energy_above_hull_meV_per_atom": 100, "magnetic_order": "antiferromagnetic"}, "notes_on_the_results": {"notes": ["Within 1.5 eV of the Fermi level the density of states, per eV and atom and averaged over about 0.1 eV, is highest (1.80) at +1.25 eV. Within 1.5 eV of the Fermi level it is lowest (0.67) at the Fermi level.", "The remaining notes are on the crystal's structure and ground state.", "In its magnetic order, a distortion strains the crystal by up to 0.4%, which is averaged out in the structure that is given."]}, "run_times": {"this_property": ["Our DFT code, r²SCAN single point with density of states (16 atoms, 225 k-points, 1,377-point k-mesh for the density of states, spin-polarised): 1.7 min on 16 vCPUs (Intel Xeon)."]}}